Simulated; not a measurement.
{"formula": "U3Pt3Sb4", "space_group": "I-43d", "property": "a calculation that gave no result", "of": {"calculation": "a slab", "settings": {"faces": 3, "most_electrons": 3000, "hybrid_electrons": 1200, "states": true, "thickness": 12, "hybrid": true}}, "method": {"name": "a slab, for the crystal as relaxed in r²SCAN", "program": "dft"}, "notes": ["The remaining notes are on the crystal's structure and ground state.", "A partly filled 5f shell has several states in r²SCAN, and a calculation can end in one that is up to 0.1 eV per atom above the lowest, with another gap and another ranking of the magnetic orders.", "The ground state's moments on uranium are the spins alone, without the orbital moments that spin–orbit coupling brings. The real moments on uranium, and their order, may be quite different, or they may vanish.", "r²SCAN can choose the wrong magnetic order, or give one to a crystal that really has none."], "caution": "The crystal's structure or ground state is in some doubt; see the notes after the results.", "structure": {"cell": {"a": 9.782}, "sites": [["U", "12a", 0.375, 0, 0.25], ["Pt", "12b", 0.875, 0, 0.25], ["Sb", "16c", 0.0866, 0.0866, 0.0866]], "relaxed_in": "r²SCAN", "starting_structure": "a calculated one from the Materials Project"}, "ground_state": {"method": "r²SCAN", "program": "dft", "energy_above_hull_meV_per_atom": 0, "magnetic_order": "antiferromagnetic"}, "notes_on_the_results": {"notes": ["It was stopped before it finished.", "The remaining notes are on the crystal's structure and ground state.", "In its magnetic order, a distortion shifts atoms by up to 0.02 Å, which is averaged out in the structure that is given.", "The ground state's band edges weren't searched for again with spin–orbit coupling, so its gap with that may be too wide.", "Without spin–orbit coupling, a narrow gap in r²SCAN of a compound of Sb, Te, Hg or Tl can be too wide as well as too narrow."]}, "run_times": {"this_calculation": ["r²SCAN single point, 15 runs (spin-polarised): from 3.4 min (20 atoms, 63 k-points) to 55 min (100 atoms, 9 k-points, cell with vacuum) on 16 vCPUs, summing to 5.1 h.", "r²SCAN single point, 10 runs (spin-polarised, cell with vacuum): from 34 min (60 atoms, 49 k-points) to 2.1 h (100 atoms, 28 k-points) on 32 vCPUs (Intel Xeon), summing to 12 h.", "The learned potential PET-OMat, first guess at the structure, which DFT may not use (20 atoms): 11 s on 4 vCPUs (AMD EPYC).", "The learned potential PET-OMat, screening and relaxations of candidate slabs, 4 runs: from 46 s to 3.2 min (both of those: at most 96 atoms, 1 face) on 16 vCPUs (AMD EPYC), summing to 8.2 min.", "r²SCAN single point with band energies, 2 runs (20 atoms, bands at 1 k-point, spin-polarised): 68 s (3×3×3 k-mesh) and 71 s (45 k-points) on 16 vCPUs (Intel Xeon).", "HSE06 single point with band energies, 2 runs (20 atoms, 3×3×3 k-mesh, bands at 3 k-points, spin-polarised): 1.8 to 2.4 h each on 32 vCPUs (Intel Xeon).", "r²SCAN relaxation in a fixed cell, with its SCF unconverged (60 atoms, 9 k-points, spin-polarised, cell with vacuum): 74 min on 16 vCPUs (Intel Xeon).", "r²SCAN single point, unfinished, 2 runs (60 atoms, 49 k-points, spin-polarised, cell with vacuum): 5.0 h each on 32 vCPUs (Intel Xeon).", "r²SCAN relaxation in a fixed cell, 7 runs (spin-polarised, cell with vacuum): from 4.7 min (40 atoms, 9 k-points, 9 steps) to 67 min (60 atoms, 9 k-points, 25 steps) on 16 vCPUs, summing to 4.1 h.", "r²SCAN relaxation in a fixed cell, 3 runs (spin-polarised, cell with vacuum, 6 steps): from 13 min (60 atoms, 25 k-points) to 88 min (100 atoms, 15 k-points) on 32 vCPUs, summing to 2.6 h.", "r²SCAN relaxation in a fixed cell, unfinished (60 atoms, 9 k-points, spin-polarised, cell with vacuum): 5.0 h on 32 vCPUs (Intel Xeon).", "PBEsol+U single point, 2 runs (20 atoms, 2×2×2 k-mesh, spin-polarised): 43 s to 3.5 min each on 4 vCPUs (AMD EPYC).", "PBEsol+U search for the lowest filling of the orbitals (20 atoms, 2×2×2 k-mesh, spin-polarised, light settings): 9.7 min on 16 vCPUs (AMD EPYC).", "HSE06 single point, with its SCF unconverged, 4 runs (spin-polarised, cell with vacuum): from 38 min (40 atoms, 9 k-points) to 3.0 h (60 atoms, 6 k-points) on 32 vCPUs, summing to 5.4 h.", "Together these used 1441 vCPU-hours."]}}